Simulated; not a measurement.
{"formula": "CsZnUSe3", "space_group": "Cmcm", "property": "refractive index and optical absorption", "method": {"name": "r²SCAN+rVV10 by independent particles, moved to HSE06's gap, without excitons, local fields, phonons or spin–orbit coupling", "program": "dft", "known_error": "In our test on PbTe, whose gap spin–orbit coupling nearly closes, this method falsely made it a solar cell of 28% efficiency."}, "notes": ["Spin–orbit coupling, which is left out, splits a partly filled f shell, and may change the gap and this spectrum markedly.", "The onsets share the error of HSE06's gap. We have no test on such magnets, and in our tests on four magnetic dioxides of actinides HSE06 missed the measured gap by 0.3 eV on average.", "The remaining notes are on the crystal's structure and ground state.", "A partly filled 5f shell has several states in r²SCAN, and a calculation can end in one that is up to 0.1 eV per atom above the lowest, with another gap and another ranking of the magnetic orders.", "The ground state's moments on uranium are the spins alone, without the orbital moments that spin–orbit coupling brings. The real moments on uranium, and their order, may be quite different, or they may vanish.", "r²SCAN puts the filled 5f levels of uranium too high and the empty ones too low, so the real gap may be much wider than r²SCAN's.", "The ground state's band edges weren't searched for again with spin–orbit coupling, so its gap with that may be too wide. The ground state's two gaps alone don't show whether spin–orbit coupling has inverted the bands.", "With spin–orbit coupling a gap in r²SCAN+rVV10 is usually too narrow, unless the bands are inverted, so it needn't be nearer the real one than the gap without.", "r²SCAN+rVV10 can choose the wrong magnetic order, or give one to a crystal that really has none."], "caution": "Some of these results are doubtful; see the notes after them.", "values": {"refractive_index_at_long_wavelengths": 2.44, "electronic_permittivity": 5.93, "refractive_index_at_589_nm": 2.42, "refractive_index_at_589_nm_by_polarisation": {"along a": 2.21, "along b": 2.31, "along c": 2.74}, "birefringence_at_long_wavelengths": 0.527, "birefringence_at_589_nm": 0.535, "abbe_number": null, "onset_of_direct_absorption_at_1_per_μm_eV": 1.37, "onset_above_band_gap_eV": 0.04, "onset_of_direct_absorption_at_10_per_μm_eV": 1.44, "direct_absorption_at_589_nm_per_μm": 4.6, "efficiency_of_an_ideal_solar_cell_0.5_μm_thick_by_direct_absorption_percent": 32.5}, "structure": {"cell": {"a": 4.23, "b": 15.724, "c": 11.259}, "sites": [["Cs", "4c", 0, 0.26, 0.25], ["Zn", "4c", 0, 0.5409, 0.25], ["U", "4a", 0, 0, 0], ["Se", "4c", 0, 0.9465, 0.25], ["Se", "8f", 0, 0.3779, 0.5663]], "relaxed_in": "r²SCAN+rVV10", "starting_structure": "a calculated one from the Alexandria database"}, "ground_state": {"method": "r²SCAN+rVV10", "program": "dft", "energy_above_hull_meV_per_atom": 9, "magnetic_order": "antiferromagnetic"}, "notes_on_the_results": {"notes": ["Spin–orbit coupling takes much of r²SCAN+rVV10's gap, so this spectrum, which lacks it, may be far from the real one.", "Every transition is moved up by 1.01 eV, which makes the least direct gap 1.34 eV, as in HSE06. That is also its band gap.", "The transition across r²SCAN+rVV10's least direct gap is weak: its Kane energy 2|p|²/m is 0.06 eV, as a mean over polarisations (0.19 along a, 0.00 along b and 0.00 along c). That is summed over the 2 transitions within about 0.03 eV of the lowest. The first transition at that point whose mean Kane energy is 1 eV or more lies 2.63 eV higher.", "Some polarisation reaches 1 per μm at 1.36 eV, and at 1.98 eV all of them do, a spread of 0.62 eV. By axis, it is first reached at 1.36 eV along a, 1.93 eV along b and 1.98 eV along c.", "Up to 8 eV, the mean ε₂, smoothed by 0.1 eV, has peaks of 3.7 at 1.5 eV, 1.9 at 2.3 eV and 7.6 at 5.8 eV.", "Light of 589 nm lies above the direct gap, so the index there is the real part of a complex one, which we haven't tested and which can change fast with the wavelength. The mean index doesn't rise from 656 nm to 486, where it is 2.35 and 2.26, so it has no Abbe number.", "Sunlight (AM1.5G) offers 35.1 mA/cm² above the band gap of 1.34 eV, of which a film 500 nm thick on a mirror, with no reflection at its front, absorbs 33.9. With only the radiative loss of a perfect absorber with that gap, a film's efficiency would be 32.5%. That is as uncertain as the absorption near the edge.", "The shift exceeds the gap that it corrects, so the strength of the absorption near the edge is uncertain. Where that absorption is strong, the index is uncertain too, even at long wavelengths. In a magnet one shift for all transitions is crude, and those within an ion's own shell, which colour many such crystals, are missing. With uranium, spin–orbit coupling could lower the edge by anything from almost nothing to about 1.2 eV, and no value from this spectrum is corrected for that. If p, d or f levels of uranium form a band edge, spin–orbit coupling mixes them, which can brighten a weak or forbidden transition, though not one that parity forbids, and can shrink the spread between polarisations. r²SCAN+rVV10 misplaces the f levels of uranium, so the transitions from or to them are unreliable."]}, "run_times": {"this_property": ["HSE06 single point with band energies, 2 runs (24 atoms, 12 k-points, bands at 6 k-points, spin-polarised): 21 to 33 min each on 32 vCPUs.", "PBEsol+U single point, 2 runs (24 atoms, 4 k-points, spin-polarised): 31 s to 8.4 min each on 4 vCPUs (Intel Xeon).", "PBEsol+U search for the lowest filling of the orbitals (24 atoms, 4 k-points, spin-polarised, light settings): 7.4 min on 4 vCPUs (Intel Xeon).", "r²SCAN+rVV10 single point with independent-particle optics, 2 runs (24 atoms, 60 k-points, spin-polarised): 6.8 min (1 k-point for the optics, 80 empty bands) and 54 min (178 empty bands, k·p interpolation between the k-points) on 16 vCPUs (Intel Xeon).", "Together these used 46 vCPU-hours."]}}